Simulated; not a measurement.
{"subject": "Segregation of S in place of Ni to the coincidence interface of Si-terminated NiSi2(111) with O-terminated α-quartz SiO2(0001)", "series": ["Guests in place of Ni at the coincidence interface of Si-terminated NiSi2(111) with O-terminated α-quartz SiO2(0001), in which the guest changes", "S in place of Ni at the interfaces of NiSi2 (fluorite), in which the other material or the faces that meet changes"], "method": "Plane-wave PAW r²SCAN, at a cutoff of 540 eV, with no spin–orbit coupling, zero-point energy or entropy. The periodic cell has 179 sites and one guest for every 0.88 nm² of the interface, 10.1 Å from its images. Its size is fixed, and its second interface, whose atoms are held, is 16.6 Å away across the NiSi2. The learned potential PET-MAD proposed forms at the interface from 52 starts. r²SCAN relaxed 7 of those forms, mostly the likeliest to be lowest. The perfect crystal, in a cell of 96 sites, was searched likewise. Throughout, the perfect crystal included, the guest replaces one Ni atom. It may prefer another sort of site, which isn't compared here. A guest beside a vacancy wasn't tried, and a large one may lie lower there. Nor was it tried on the sites of the SiO2 or inside that, where it may lie lower. Relaxations ran to 0.015 eV/Å, looser than the program's default, on 4 k-points with a Gaussian smearing of 0.25 eV. Each energy is a single point on 24 k-points, at a smearing of 0.15 eV, with a search for lower electronic states, extrapolated to no smearing. In those the program solves a few k-points and interpolates to the rest, which isn't its default, and the search's trials take a coarser mesh. The other cells' meshes are about as dense. The other methods are such single points on r²SCAN's lowest structures, scaled to their own volume of NiSi2: PBEsol (510 eV, lengths × 1.0007) and RPBE (510 eV, lengths × 1.0174). Neighbours are an element's atoms up to 1.25 times as far as its nearest. A segregation energy is a form's energy less that of the guest's lowest form in the perfect crystal, so a negative one means that the interface binds it. Whether the guest would dissolve or precipitate isn't tested.", "known_errors": "In our tests on 6 cases at interfaces, twice the area moved the lowest segregation energy by 0.04 eV on average (8% of the mean size, and at most 0.11 eV), and the change in the work of separation by 0.07 eV on average (8% of the mean size, and at most 0.18 eV). Harder searches on other potentials found a form over 0.05 eV lower, in the bulk or at the interface, in none of 20 random cases, and on the faces in 4 of 20. None of those tests had a compound wire or SiO2. ", "lab_check": "Too few measurements could be compared to pass or fail our segregation energies at interfaces. Against the only one, a loosely measured enthalpy at Al's interface with Al₂O₃, r²SCAN bound the guest too weakly, by 57% of the measured size.", "clean_interface": {"method": "r²SCAN", "surface_cells_of_wire_and_partner": [7, 4], "angle_between_their_shortest_lattice_vectors_deg": 19.1, "wire_strain_percent": 0, "partner_principal_strains_percent": [2.4, 2.4], "wire_thickness_A": 16.6, "partner_thickness_A": 10.9, "wire_atoms_in_a_full_layer": 21, "wire_atoms_added_at_the_interface": 6, "wires_outer_layers": [{"atoms": 27, "spacing_from_the_partners_first_layer_A": 3.17}], "pairs_across_the_interface": {"Ni-O": {"shortest_A": 3.16}, "Ni-Si": {"shortest_A": 3.82}, "Si-O": {"shortest_A": 1.61, "within_2.12_A": {"pairs_per_nm2": 9.1, "mean_A": 1.64}}, "Si-Si": {"shortest_A": 3.04}}, "a_layer_of_the_wire": "It has 3 planes, over which its values are means. The outermost plane is 1.77 Å from the partner's first layer.", "work_of_separation_J_m2": 5.64, "parted_face": "The faces keep the interface's own arrangement or number of atoms, so they aren't both perfect.", "work_of_adhesion_against_a_perfect_face_J_m2": 4.92, "work_of_parting_one_layer_within_the_wire_J_m2": 2.64, "bonds_that_the_partners_bare_face_formed_A": {"O-O": [1.61, 1.61, 1.61, 1.62]}, "partner": "Every layer of it has distorted, by 0.22 to 0.83 Å.", "found_by": "learned potentials' searches over translations and the number of the wire's formula units, with the lowest forms relaxed in r²SCAN. The orientation and termination were chosen, and the interface was kept sharp.", "antisites": "The clean interface already has Ni on a site of the crystal's Si (4.9 Å from the plane). Sites here are named by their atoms in the clean cell. So a guest or vacancy in such an atom's place is really on the other sublattice, and its binding includes that antisite's removal, while the other element in its place restores the crystal's order."}, "doubts": ["Some of these results are doubtful; see the notes after them."], "in_the_perfect_crystal": [{"form": "in place of Ni", "r²SCAN": {"site_without_the_guest": {"neighbours": "8 Si at a mean 2.33 Å", "Voronoi_volume_A3": 11.0}, "guest_off_that_site_A": 0.98, "guest_to_neighbours_A": {"Si": [2.23, 2.23, 2.23, 2.23]}, "guest_Voronoi_volume_A3": 14.2, "largest_move_of_the_host_A": 0.33, "guest_Bader_charge_e": -1.75}}], "at_the_interface": [{"form": "off its site, on the plane, with one Ni site left empty 1.7 Å away", "such_places_per_nm2": 1.14, "r²SCAN": {"site_without_the_guest": {"neighbours": "6 Si at a mean 2.35 Å and 3 Ni at a mean 2.62 Å", "Voronoi_volume_A3": 13.1}, "guest_off_that_site_A": 1.73, "guest_to_neighbours_A": {"Si": [2.17, 2.26, 2.42], "O": [2.75, 2.92, 2.96, 2.97, 3.05, 3.18]}, "guest_Voronoi_volume_A3": 18.0, "largest_move_of_the_host_A": 1.05, "guest_Bader_charge_e": -1.36, "segregation_energy_eV": -4.68}}, {"form": "off its site, 0.4 Å from the plane, with one Ni site left empty 2.5 Å away", "such_places_per_nm2": 1.14, "r²SCAN": {"site_without_the_guest": {"neighbours": "7 Si at a mean 2.34 Å and 2 Ni at a mean 2.56 Å", "Voronoi_volume_A3": 11.5}, "guest_off_that_site_A": 2.54, "guest_to_neighbours_A": {"Si": [2.12, 2.19], "O": [2.86, 2.92, 3.25, 3.33]}, "guest_Voronoi_volume_A3": 21.9, "largest_move_of_the_host_A": 0.43, "guest_Bader_charge_e": -1.33, "segregation_energy_eV": -4.16}}, {"form": "off its site, 0.2 Å from the plane, with one Ni site left empty 3.0 Å away", "such_places_per_nm2": 1.14, "r²SCAN": {"site_without_the_guest": {"neighbours": "7 Si at a mean 2.32 Å", "Voronoi_volume_A3": 13.2}, "guest_off_that_site_A": 2.97, "guest_to_neighbours_A": {"Si": [2.13, 2.18], "O": [2.92, 3.0, 3.12, 3.19, 3.2, 3.52, 3.57]}, "guest_Voronoi_volume_A3": 21.2, "largest_move_of_the_host_A": 0.76, "guest_Bader_charge_e": -1.37, "segregation_energy_eV": -3.2}}, {"form": "off its site, 1.0 Å from the plane, with one Ni site (the roomiest) left empty 1.9 Å away", "such_places_per_nm2": 1.14, "r²SCAN": {"site_without_the_guest": {"neighbours": "7 Si at a mean 2.33 Å", "Voronoi_volume_A3": 13.3}, "guest_off_that_site_A": 1.91, "guest_to_neighbours_A": {"Si": [2.22, 2.24], "O": [2.99, 3.01, 3.32, 3.41, 3.42]}, "guest_Voronoi_volume_A3": 19.4, "largest_move_of_the_host_A": 0.28, "guest_Bader_charge_e": -1.23, "segregation_energy_eV": -3.07}}, {"form": "off its site, 0.8 Å from the plane, with one Ni site left empty 2.3 Å away", "such_places_per_nm2": 1.14, "r²SCAN": {"site_without_the_guest": {"neighbours": "7 Si at a mean 2.32 Å", "Voronoi_volume_A3": 12.5}, "guest_off_that_site_A": 2.3, "guest_to_neighbours_A": {"Si": [2.14, 2.24], "O": [2.89, 3.07, 3.42, 3.48]}, "guest_Voronoi_volume_A3": 20.4, "largest_move_of_the_host_A": 1.11, "guest_Bader_charge_e": -1.28, "segregation_energy_eV": -2.72}}, {"form": "in place of Ni, 3.2 Å from the plane (the tightest site)", "such_places_per_nm2": 1.14, "r²SCAN": {"site_without_the_guest": {"neighbours": "8 Si at a mean 2.33 Å", "Voronoi_volume_A3": 11.1}, "guest_off_that_site_A": 0.89, "guest_to_neighbours_A": {"Si": [2.15, 2.25, 2.33, 2.45]}, "guest_Voronoi_volume_A3": 15.1, "largest_move_of_the_host_A": 0.67, "guest_Bader_charge_e": -1.52, "segregation_energy_eV": -1.11}}], "lowest_form": {"segregation_energy_eV": {"r²SCAN": -4.68, "PBEsol": -4.0, "RPBE": -3.88}, "agreement": "The methods agree on the sign. In r²SCAN, PBEsol and RPBE the interface binds the guest. They span 0.80 eV, or 17% of the largest."}, "cohesion": {"method": "The cell is parted between its two materials by 13 Å of vacuum, with a dipole correction, and relaxed. The change in the work of separation is the guest's energy on the faces less that in its lowest form at the interface (Rice and Wang's measure), so a positive one strengthens it and a negative one embrittles it. This is ideal brittle parting, with no plasticity, and it matters only as far as the guest gathers there. r²SCAN relaxed 2 of the potential's forms on the faces. The two materials stay joined at the cell's second interface.", "lab_check": "This sort missed its lab check, of the sign of a guest's effect on adhesion. With the guest in the lowest form that counted on either face, r²SCAN (in some cases r²SCAN+rVV10) had the right sign in 12 of 13 cases where it lowers a measured adhesion, and in 6 of 11 where it raises one (3 of 11 before we found values on oxides' faces unsound, and stopped counting them). With the guest kept on the wire's face those were 9 of 13 and 9 of 11. Most of the measurements are loose, and a bare face can be far more reactive than a real one.", "doubts": ["The bare oxygen-rich face is far more reactive than a real one, and the lowest way of pairing its oxygens wasn't searched for."], "with_the_guest_on_the_face_of_the_wire": {"form": "0.4 Å beyond the outermost plane of the face of NiSi2, with one Ni site left empty 2.7 Å away", "r²SCAN": {"site_without_the_guest": {"neighbours": "6 Si at a mean 2.39 Å and 3 Ni at a mean 2.56 Å", "Voronoi_volume_A3": 14.8}, "guest_off_that_site_A": 2.74, "guest_to_neighbours_A": {"Si": [2.16, 2.17]}, "largest_move_of_the_host_A": 0.63, "guest_Bader_charge_e": -1.3, "change_in_work_function_eV": 0.12, "segregation_energy_eV": -5.53}, "change_in_work_of_separation_eV_per_guest": {"r²SCAN": -0.85, "PBEsol": -0.7, "RPBE": -0.9}, "at_this_coverage": {"r²SCAN": {"J_m2": -0.15, "percent_of_the_clean_work": -2.7}}, "agreement": "The methods agree on the sign. In r²SCAN, PBEsol and RPBE it lowers the work of this parting, which may not be the easiest. They span 0.20 eV, or 22% of the largest."}, "with_the_guest_on_the_face_of_the_other_material": "No value is given. That parting may be the easier one.", "notes_on_the_results": {"doubts": ["The clean NiSi2 parts more easily within itself, so this isn't where the joint would break, and its own atoms may also gain by staying on the other face."]}}, "structure": {"about": "The lowest form at the interface, relaxed in r²SCAN, in Å, from the guest outwards. The interface is normal to z.", "cell": [[9.52, 3.298, 0.0], [-7.616, 6.596, 0.0], [-0.195, -0.336, 27.53]], "atoms": "S 0.00 0.00 0.00; Si 1.20 1.80 -0.18; Si -0.60 0.66 -2.07; Si 0.44 -2.37 0.12; O -1.04 -2.40 0.84; O 0.18 2.86 0.55; Si -1.87 -1.36 1.82; O 2.42 1.47 0.87; O -2.76 -0.21 1.07; O -0.86 -0.62 2.85; O 1.78 -0.45 2.60; Ni 1.33 1.92 -2.40; Ni -0.66 -1.44 -3.03; Si 1.19 -2.53 -2.13; Si 3.00 0.29 1.84; O 1.39 -3.24 1.11; Si 0.55 -0.61 3.64; Si 1.23 -0.18 -3.62; Si 3.25 0.75 -2.14; O 3.75 -0.91 1.03; Si -4.09 -0.02 0.13; Ni -2.41 1.92 -2.84; Si -2.50 -2.53 -2.21; Si -0.43 3.86 1.65; O -1.40 3.10 2.70; Si -2.54 -0.29 -3.59; Ni 3.10 -1.40 -2.91; O -2.89 -2.32 2.64; Si -0.46 2.92 -3.63; O 0.62 0.64 4.66; Si 1.31 4.16 -2.13; Si -4.33 0.77 -2.11; O 0.68 -2.02 4.41; O 4.00 1.06 2.83; O 0.83 4.49 2.43; Si -0.57 -3.64 -3.63; Si 5.05 -1.11 0.03; O -5.16 0.89 0.95; Si 5.16 1.13 -0.75; Si -2.84 3.03 3.44; O -3.99 2.82 2.33; Ni 1.26 1.87 -4.97; Si -0.63 -1.48 -5.24; O -2.77 1.78 4.43; O 1.95 2.93 4.29; Ni -4.44 -1.46 -3.02; Si 3.08 2.89 -3.64; O -3.96 -0.57 4.24; Si 1.31 1.91 5.38; Si -4.13 -2.06 3.65; Si 5.08 -2.42 -2.01; Si -2.50 1.88 -5.11; Si -5.40 2.19 1.89; Ni 1.27 -0.44 -5.98; Si 3.16 -1.44 -5.16; Si 5.09 -0.40 -3.63; Si 0.02 -3.07 5.46; Si -3.40 0.56 5.25; Si -4.38 2.98 -3.47; Ni -2.50 -0.31 -5.96; O -0.54 -4.42 4.78; O 4.44 -2.21 4.26; O 6.32 -1.58 0.95; O -2.20 0.02 6.21; Si -0.53 0.83 -6.60; O -1.28 -2.42 6.14; O 0.17 2.69 6.18; Ni -0.73 3.02 -5.99; O 2.45 1.38 6.40; Si -4.42 -1.42 -5.24; Ni -0.63 -3.70 -5.98; Ni -6.28 1.83 -2.89; O -6.21 1.64 3.16; O 5.37 0.19 4.86; Si 1.28 -2.59 -6.66; Si 3.07 0.82 -6.60; Si 4.88 -1.21 5.46; O 1.20 -3.48 6.49; Ni 3.27 3.02 -5.99; Si -1.91 -1.30 7.11; O 3.63 -0.96 6.47; Si -2.53 -2.54 -6.67; O -4.69 1.08 6.07; Ni 7.04 -1.44 -2.93; Si 1.27 3.93 -6.61; Ni 5.05 -0.32 -5.96; Ni -4.42 2.95 -5.90; Si 2.92 0.18 7.39; Si -4.39 0.79 -6.68; Si -0.64 3.73 7.10; O 1.62 -0.40 8.18; Si 1.25 -0.32 -8.25; Si -6.32 1.85 -5.15; O -0.86 -1.15 8.32; O -3.36 -1.68 7.69; Si -7.66 1.12 3.66; O -1.70 2.84 7.93; Si -2.53 -0.31 -8.24; Si 5.04 -2.51 -6.69; Si -0.66 2.97 -8.25; Si 6.96 -1.44 -5.19; O 6.14 -1.82 6.23; Si -0.64 -3.67 -8.25; Ni -0.65 0.78 -9.01; O 0.42 4.59 7.98; Si -5.49 1.97 7.14; Si 0.41 -0.67 9.19; Si 3.16 2.97 -8.26; Ni 1.26 -2.53 -8.98; O 3.93 0.69 8.54; O -4.41 2.77 8.04; Ni 3.15 0.77 -9.03; Si 5.04 -0.32 -8.24; Ni -2.55 -2.53 -8.98; Si -3.01 2.72 8.84; Si -4.44 2.97 -8.22; Si -0.64 -1.43 -9.75; Ni 1.25 4.04 -9.04; O -0.15 0.62 10.01; Si 1.25 1.86 -9.80; Ni -4.45 0.78 -9.01; Si -4.23 -1.90 9.03; O -2.95 1.30 9.62; O 0.28 -3.89 9.45; O -6.46 0.90 7.91; Si -2.55 1.88 -9.79; Si 3.14 -1.43 -9.81; O 0.88 -1.69 10.41; Ni 5.05 -2.51 -9.03; O 1.50 3.52 10.06; Si -4.45 -1.42 -9.75; O -3.30 -2.83 9.98; O -4.67 -0.55 9.82; O 4.66 -2.66 9.92; Si -0.68 0.79 -11.36; Si 0.80 -3.31 10.92; Si -3.92 0.59 10.77; Si -0.83 0.60 11.53; Si 1.24 -2.52 -11.32; Si -6.37 1.87 -9.77; Si 3.16 0.75 -11.37; Si -7.74 1.26 8.85; Si -2.55 -2.52 -11.32; Si 6.96 -1.42 -9.76; Ni -0.66 -1.42 -12.03; Si 1.23 4.06 -11.37; Si 2.97 0.49 11.78; Si -4.47 0.80 -11.34; Si -2.84 -2.80 11.56; Si 1.02 3.73 11.64; Ni 1.25 1.84 -12.13; Ni 1.03 -0.66 12.39; Ni -2.59 1.89 -12.09; Ni 3.13 -1.46 -12.13; Ni -2.70 -0.58 12.36; Si 5.04 -2.52 -11.36; Ni -0.92 2.71 12.44; Si 4.78 -2.82 11.56; Ni -4.44 -1.42 -12.04; Si 1.23 -0.37 -12.92; Ni -0.91 -3.89 12.38; Si 0.97 1.54 13.01; Ni 2.88 2.61 12.55; Si -2.55 -0.31 -12.91; Si -0.87 -1.74 13.08; Si -0.68 2.99 -12.87; Ni -4.80 2.50 12.15; Ni 4.79 -0.67 12.49; Si -0.67 -3.60 -12.90; Si 2.88 -1.87 12.98; Si -2.83 1.60 13.04; Si 3.18 3.01 -12.80; Ni -6.39 1.90 -12.05; Si 5.04 -0.31 -12.83; Si -4.64 -1.70 13.06; Ni 6.95 -1.40 -12.07; Si -4.52 2.94 -13.04; Si 6.72 -1.70 13.00; Si -6.65 1.52 13.06"}, "notes_on_the_results": {"doubts": ["A form that counts at the interface moves three or more of the host's atoms by over 0.6 Å in this narrow cell, so its energy may depend on the coverage. "]}, "run_times": ["relaxations with the learned potential PET-MAD, which propose the guest's sites, 3 runs (96 to 179 atoms): 116 to 1,326 s each on 16 vCPUs (AMD EPYC, Intel Xeon).", "r²SCAN relaxation, 19 runs (96 to 179 atoms): 122 to 2,128 s each on 8 vCPUs (AMD EPYC, AMD EPYC 9755, Intel Xeon).", "r²SCAN single point, with a search for lower electronic states, in the DFT code, 2 runs (96 atoms): 524 to 1,458 s each on 8 vCPUs (AMD EPYC, Intel Xeon).", "PBEsol stresses of the perfect crystal, for its lattice, in the DFT code (3 atoms): 6 s on 16 vCPUs (AMD EPYC).", "PBEsol single point, with a search for lower electronic states, in the DFT code, 2 runs (96 atoms): 288 to 766 s each on 8 vCPUs (Intel Xeon).", "RPBE stresses of the perfect crystal, for its lattice, in the DFT code (3 atoms): 6 s on 16 vCPUs (AMD EPYC).", "RPBE single point, with a search for lower electronic states, in the DFT code, 2 runs (96 atoms): 326 to 368 s each on 8 vCPUs (Intel Xeon).", "r²SCAN single point, with a search for lower electronic states, in the DFT code, 10 runs (179 atoms): 640 to 3,480 s each on 16 vCPUs (AMD EPYC, Intel Xeon).", "PBEsol single point, with a search for lower electronic states, in the DFT code, 4 runs (179 atoms): 363 to 452 s each on 16 vCPUs (AMD EPYC).", "RPBE single point, with a search for lower electronic states, in the DFT code, 4 runs (179 atoms): 394 to 790 s each on 16 vCPUs (AMD EPYC, AMD EPYC 9755, Intel Xeon).", "r²SCAN relaxation, 4 runs (179 atoms): 256 to 798 s each on 16 vCPUs (AMD EPYC, Intel Xeon)."]}